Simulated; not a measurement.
{"formula": "Ca2ZnPb", "space_group": "Fm-3m", "property": "relaxed structure and formation energy", "method": {"name": "r²SCAN", "program": "our DFT code", "known_error": "On alloys and other crystals with few anions or none in our tests, it missed measured formation enthalpies by 0.05 eV per atom and volumes by 1.5% on average. Its competing phases and elements may have used any of our builds. Put on one zero, their energies agreed within 0.13 meV per atom in nine of ten, but about one magnetic run in fifty ended in another state."}, "notes": ["A learned potential took the relaxation's first steps, and DFT finished it. No distortion of lower symmetry was looked for, except any that an order of spins or orbitals brings, so the crystal may be unstable against one.", "The hull is built from a list of measured and predicted phases of these elements, in the same method. Most of those were relaxed by a learned potential and then loosely by DFT, which in a few left the potential's cell as it was.", "Without spin–orbit coupling, which lowers free atoms of Tl, Pb, Bi and Po, the cohesive energy is too high.", "The formation energy is relative to fcc Ca, hcp Zn and fcc Pb.", "Our list of phases has no other structure of this formula, so none was compared.", "The relaxed crystal is itself among the listed phases, one from the Materials Project."], "caution": "Some of these results are doubtful; see the notes after them.", "values": {"formation_energy_eV_per_atom": -0.519, "energy_above_hull_meV_per_atom": 57, "cohesive_energy_eV_per_atom": 2.63, "band_gap_eV": 0.0, "states_at_fermi_level_per_eV_per_atom": 0.12, "unenhanced_sommerfeld_coefficient_mJ_per_K2_per_mol_of_atoms": 0.29, "density_g_per_cm3": 5.38, "volume_Å3_per_atom": 27.21, "magnetic_order": "none", "formation_energy_with_spin_orbit_eV_per_atom": -0.533, "band_gap_with_spin_orbit_eV": 0.0, "states_at_fermi_level_with_spin_orbit_per_eV_per_atom": 0.13, "dimensions_of_bonding": 3, "is_polar": false, "nearest_neighbours_Å": {"Ca–Pb": 3.28, "Ca–Zn": 3.28}, "neighbours": {"Ca": "4 Pb at 3.28 Å, 4 Zn at 3.28 Å and 6 Ca at 3.79 Å", "Zn": "8 Ca at 3.28 Å [cube]", "Pb": "8 Ca at 3.28 Å [cube]"}, "shortest_distances_of_other_pairs_Å": {"Zn–Pb": 3.79}, "lowest_mixture_of_other_formulas": [{"formula": "Ca2Pb", "space_group": "Pnma", "share_of_atoms": 0.625, "formation_energy_eV_per_atom": -0.717, "structure_is_from": "the Materials Project"}, {"formula": "CaZn5", "space_group": "P6/mmm", "share_of_atoms": 0.25, "formation_energy_eV_per_atom": -0.263, "structure_is_from": "the Materials Project"}, {"formula": "CaZnPb", "space_group": "P6_3mc", "share_of_atoms": 0.125, "formation_energy_eV_per_atom": -0.491, "structure_is_from": "the Materials Project"}], "energy_above_that_mixture_meV_per_atom": 57}, "structure": {"cell": {"a": 7.58}, "sites": [["Ca", "8c", 0.25, 0.25, 0.25], ["Zn", "4a", 0, 0, 0], ["Pb", "4b", 0.5, 0.5, 0.5]], "relaxed_in": "r²SCAN", "before_relaxation": {"source": "a calculated one from the Materials Project", "space_group": "Fm-3m", "cell": {"a": 7.589}, "sites": [["Ca", "8c", 0.25, 0.25, 0.25], ["Zn", "4a", 0, 0, 0], ["Pb", "4b", 0.5, 0.5, 0.5]]}}, "notes_on_the_results": {"notes": ["The values with spin–orbit coupling rest on a further run, with no atom moved. All the others leave it out. In our tests on six compounds, our DFT code and VASP differed by 0.01 eV per atom on average in the coupling's effect on the formation energy. The states vary steeply with energy near the Fermi level, so their average can be far from the density at that level itself.", "The states at the Fermi level are averaged over about 0.1 eV. Its bands overlap so little that this average may be what gives it most of them, so they and the Sommerfeld coefficient are only rough.", "No moments survive from a start with parallel spins.", "It has no gap, as the valence and conduction bands overlap, by at least 0.04 eV.", "With spin–orbit coupling it has no gap, as the valence and conduction bands overlap by at least 0.02 eV. Without it there is none, as they overlap by at least 0.04 eV. The two overlaps come from different k-points, so a change in them needn't all be the coupling's.", "Its bands, in r²SCAN, touch or overlap only slightly, and that functional can close a real gap."]}, "run_times": {"relaxation_and_ground_state": ["The learned potential PET-MAD, first guess at the structure, which DFT may not use (4 atoms): 14 s on 4 vCPUs (AMD EPYC).", "Our DFT code, r²SCAN single point, 3 runs (4 atoms): from 7 s (7×7×7 k-mesh, light settings) to 14 s (5×5×5 k-mesh, spin-polarised) on 4 vCPUs (Intel Xeon), summing to 31 s.", "Our DFT code, r²SCAN relaxation, 2 runs (4 atoms, 4 steps): 8 s (7×7×7 k-mesh) and 26 s (2,000 k-points) on 4 vCPUs (Intel Xeon).", "Our DFT code, r²SCAN single point with band energies, 4 runs (4 atoms, 432 k-points): from 9 s (bands at 29 k-points) to 20 s (bands at 234 k-points) on 4 vCPUs (Intel Xeon), summing to 54 s.", "Our DFT code, r²SCAN single point with density of states (4 atoms, 11×11×11 k-mesh): 22 s on 4 vCPUs (Intel Xeon).", "Our DFT code, r²SCAN+SOC single point with density of states (4 atoms, 11×11×11 k-mesh): 12 s on 16 vCPUs (Intel Xeon).", "Our DFT code, r²SCAN+SOC single point with band energies (4 atoms, 11×11×11 k-mesh, bands at 10 k-points): 8 s on 16 vCPUs (Intel Xeon).", "Together these used 16 vCPU-minutes."]}}